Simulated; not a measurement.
{"formula": "Y16Mg3Ni4Al", "space_group": "R3m", "property": "Bader charges", "method": {"name": "r²SCAN, with Bader's analysis of an all-electron density by linearised augmented plane waves (LAPW), on the structure that was relaxed by PAW", "program": "The DFT code, after a first analysis in the DFT code", "known_error": "LAPW is used since a first analysis by PAW showed a very flat density between the atoms. There a small change of the density can create, remove or multiply the electrons outside the atoms, and the DFT code warns that even a small error or strain can change an atom's charge by over 1 e. We give no figure for LAPW's own error, and these values are for one functional, one volume and one k-mesh, and for its default basis. A larger basis can still change or remove a faint maximum."}, "notes": ["Sites are numbered by element in the order of the structure's list, and are given only where an element's atoms differ by 0.05 e or more.", "A Bader charge is not an oxidation state: in a salt it's usually smaller, and in an alloy it also counts how the atoms share the space.", "Our own script averages the atoms' charges, and gives any maximum of the density on a bond between two like atoms of a non-metal or metalloid to those atoms.", "Electrons between the atoms, as in an electride, count as an atom's unless the density has a maximum there."], "caution": "The crystal's structure or ground state is in some doubt; see the notes after the results.", "structure": {"cell": {"a": 9.671, "c": 23.462}, "sites": [["Y", "3a", 0, 0, 0], ["Y", "9b", 0.1229, 0.8771, 0.6587], ["Y", "9b", 0.1268, 0.8732, 0.4084], ["Y", "9b", 0.2033, 0.7967, 0.7942], ["Y", "9b", 0.2087, 0.7913, 0.9499], ["Y", "9b", 0.2091, 0.7909, 0.2], ["Mg", "9b", 0.2297, 0.7703, 0.5362], ["Ni", "3a", 0, 0, 0.203], ["Ni", "9b", 0.1444, 0.8556, 0.0598], ["Al", "3a", 0, 0, 0.7636]], "relaxed_in": "r²SCAN", "starting_structure": "a calculated one from the Materials Project"}, "values": {"mean_charges_e": {"Y": 1.0, "Mg": -0.62, "Ni": -2.55, "Al": -3.12}, "charges_of_unlike_sites_e": {"Y1": 1.24, "Y2": 0.74, "Y3": 1.14, "Y4": 1.25, "Y5": 1.07, "Y6": 0.72, "Ni1": -2.6, "Ni2": -2.53}, "mean_basin_volumes_Å3": {"Y": 22.8, "Mg": 27.4, "Ni": 32.6, "Al": 48.2}, "electrons_outside_the_atoms_per_formula_unit": 0.83}, "ground_state": {"method": "r²SCAN", "program": "dft", "energy_above_hull_meV_per_atom": 0, "magnetic_order": "ferromagnetic", "kind_of_order_is_decided_in_this_method": false}, "notes_on_the_results": {"notes": ["The density has maxima away from the nuclei, whose 0.83 electrons per formula unit belong to no atom.", "Those maxima are faint: on the way to a nearby nucleus the density falls by at most 0.73%. The charges of a formula unit's atoms add up to the electrons outside the atoms, and so depend on them too.", "Without the faint maxima, the charge of one of Y's sites would be about 0.12 e lower, by a rough estimate that shares each maximum equally among its nearest atoms.", "A run by PAW on the same build, with a cutoff of 700 eV, has 0.76 electrons per formula unit outside the atoms, and the same charges within 0.04 e.", "The LAPW run was spin-polarised, and its cell of 24 atoms ended with an absolute magnetisation of 2.21 μB, for the first analysis's 2.02. Its warning lost_moment compares with the moments that it began with.", "The remaining notes are on the crystal's structure and ground state.", "The magnetic order is undecided, since a rougher run with opposed spins, which are slight within the atomic spheres, ended near or below parallel spins and wasn't followed up. DFT often gives a metal weak moments that the real one lacks, so this one's may not be real."]}, "run_times": {"this_property": ["r²SCAN single point with Bader charges (24 atoms, 5×5×5 k-mesh, spin-polarised): 2.9 min on 16 vCPUs (AMD EPYC).", "r²SCAN all-electron LAPW single point with Bader charges (24 atoms, 5×5×5 k-mesh, spin-polarised): 26 min on 16 vCPUs (Intel Xeon).", "r²SCAN single point with Bader charges (24 atoms, 5×5×5 k-mesh, spin-polarised, 700 eV cutoff): 5.8 min on 16 vCPUs (Intel Xeon).", "Together these used 9.3 vCPU-hours."]}}